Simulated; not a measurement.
{"formula": "Cu12GaAl3", "space_group": "P4/mmm", "property": "orbital make-up of the electronic states", "method": {"name": "r²SCAN, with Löwdin's projections of the states", "program": "our DFT code", "known_error": "In our tests on 61 crystals, our DFT code and VASP agreed within 0.05 eV on a centre and 1 point on a share nine times in ten, but another choice of orbitals often changes a share by 10 to 60% of itself, and typically moves a centre by 0.1 eV, or by 0.3 for an early metal's d and 0.7 for a metal's p."}, "notes": ["Our DFT code projects the states on free atoms' orbitals, made orthogonal by Löwdin's method, and our own script averages over energy, so counts and shares are approximate.", "A shell's centre is the mean energy of the middle 80% of its filled states, over all its element's atoms, and its marks are the means around their 10% and 90% points. Its count includes its share of the bonds, so a formally empty shell has one too.", "Energies are from the Fermi level, and states are counted down to −12 eV, or −17 for Ga 4s, Ga 4p and Al 3p. A shell may have gaps between its marks, so its centre is a mean and needn't be a level. Weight in a distant band can pull a mark far out, and the centre too.", "Densities of states are of both spins, and are converged to about 5%, except beside narrow peaks and in dips. Those at the Fermi level are averaged over about 0.1 eV, so beside a steep edge they take in its tail.", "The rest of the states lies in shells that aren't named, such as most elements' outer s, or in no orbital, as between the atoms. Most metals' empty p shells aren't projected on, so their neighbours' counts and shares take in part of that weight."], "structure": {"cell": {"a": 3.651, "c": 14.516}, "sites": [["Cu", "1a", 0, 0, 0], ["Cu", "1b", 0, 0, 0.5], ["Cu", "2g", 0, 0, 0.2498], ["Cu", "4i", 0, 0.5, 0.1254], ["Cu", "4i", 0, 0.5, 0.3751], ["Ga", "1c", 0.5, 0.5, 0], ["Al", "1d", 0.5, 0.5, 0.5], ["Al", "2h", 0.5, 0.5, 0.2503]], "relaxed_in": "r²SCAN", "starting_structure": "a calculated one from the Alexandria database"}, "values": {"filled_shells": {"Cu 3d": {"electrons_per_atom": 9.7, "centre_eV": -3.51, "lower_mark_eV": -4.9, "upper_mark_eV": -2.4}, "Ga 4s": {"electrons_per_atom": 1.4, "centre_eV": -7.19, "lower_mark_eV": -10.2, "upper_mark_eV": -1.7}, "Ga 4p": {"electrons_per_atom": 2.8, "centre_eV": -4.1, "lower_mark_eV": -7.8, "upper_mark_eV": -0.5}, "Al 3p": {"electrons_per_atom": 2.7, "centre_eV": -4.14, "lower_mark_eV": -7.8, "upper_mark_eV": -0.5}}, "states_at_the_fermi_level_per_eV_per_atom": 0.29, "mean_states_per_eV_per_atom_in_ranges_from_the_fermi_level": {"−1.5 to 0 eV": 0.34, "−0.3 to 0 eV": 0.3, "0 to 0.3 eV": 0.29, "0 to 1.5 eV": 0.23}, "shares_at_the_fermi_level_percent": {"Al 3p": 31, "Cu 3d": 25, "Ga 4p": 11, "Ga 4s": 2, "the rest": 31}, "states_at_the_fermi_level_per_eV_per_atom_of_its_element": {"Cu 3d": 0.096, "Ga 4s": 0.071, "Ga 4p": 0.5, "Al 3p": 0.48}}, "ground_state": {"method": "r²SCAN", "program": "our DFT code", "energy_above_hull_meV_per_atom": 11, "magnetic_order": "none"}, "notes_on_the_results": {"notes": ["Within 1.5 eV of the Fermi level the density of states, per eV and atom and averaged over about 0.1 eV, is highest (0.43) at −1.10 eV. It stays above half of that from −1.73 to +0.58 eV, which reaches beyond those 1.5 eV. Within 1.5 eV of the Fermi level it is lowest (0.19) at +0.75 eV."]}, "run_times": {"this_property": ["Our DFT code, r²SCAN single point with density of states (16 atoms, 300 k-points, 1,620-point k-mesh for the density of states): 40 s on 16 vCPUs (Intel Xeon)."]}}